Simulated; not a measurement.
{"formula": "Na3Ni(AsO4)(CO3)", "space_group": "P2_1/m", "property": "magnetic ground state among collinear orders", "method": {"name": "r²SCAN+U (U = 2.4 eV on Ni)", "program": "dft", "known_error": "On oxides and halides with a U in our tests, it told rightly whether a magnet has a net moment or is an antiferromagnet in 158 of 184, missed measured ordered moments by 0.3 μB on average, and gave an order to 10 of 11 that really have none. Its competing phases and elements may have used any of our builds. Put on one zero, their energies agreed within 0.13 meV per atom in nine of ten, but about one magnetic run in fifty ended in another state."}, "notes": ["The moments are spins alone, and a site's is that within a sphere whose radius is about 0.4 of its atom's shortest bond.", "A label such as O1 counts that element's sites, in the structure's order.", "In our tests on oxides of divalent Mn or Ni, the gap in r²SCAN with a U was mostly too narrow, by up to 1.8 eV."], "caution": "Some of these results are doubtful; see the notes after them.", "structure": {"cell": {"a": 5.14, "b": 6.73, "c": 8.983, "beta": 90.77}, "sites": [["Na", "2e", 0.2302, 0.25, 0.0802], ["Na", "4f", 0.2496, 0.5036, 0.7402], ["Ni", "2e", 0.7832, 0.25, 0.6581], ["C", "2e", 0.7207, 0.25, 0.9402], ["As", "2e", 0.2972, 0.25, 0.417], ["O", "2e", 0.1524, 0.25, 0.5831], ["O", "2e", 0.5146, 0.25, 0.857], ["O", "2e", 0.6241, 0.25, 0.4483], ["O", "2e", 0.7058, 0.25, 0.0825], ["O", "2e", 0.9445, 0.25, 0.8765], ["O", "4f", 0.2195, 0.0534, 0.3072]], "relaxed_in": "r²SCAN+U (U = 2.4 eV on Ni)", "starting_structure": "a calculated one from the Materials Project"}, "values": {"magnetic_order": "antiferromagnetic", "kind_of_order_is_decided_in_this_method": true, "net_moment_μB_per_formula_unit": 0.0, "site_moments_μB": {"Ni": [1.7, -1.7], "O1": [0.03, -0.03], "O3": [0.03, -0.03], "O5": [0.03, -0.03]}, "list_of_orders": [{"order": "the ground state's order (spins opposed in half of the Ni–Ni pairs at 4.95 Å, none at 5.14 Å and half at 7.32 Å)", "energy_meV_per_magnetic_atom": -4.2}, {"order": "spins opposed in half of the Ni–Ni pairs at 4.95 Å, all at 5.14 Å and half at 7.32 Å", "energy_meV_per_magnetic_atom": -3.9}, {"order": "spins opposed in all of the Ni–Ni pairs at 4.95 Å, none at 5.14 Å and all at 7.32 Å", "energy_meV_per_magnetic_atom": -0.9}, {"order": "spins opposed in all of the Ni–Ni pairs at 4.95 Å, none at 5.14 Å and none at 7.32 Å", "energy_meV_per_magnetic_atom": -0.8}, {"order": "parallel spins", "energy_meV_per_magnetic_atom": 0}]}, "ground_state": {"method": "r²SCAN+U", "program": "dft", "energy_above_hull_meV_per_atom": 0}, "notes_on_the_results": {"notes": ["By their coarse meshes of k-points, the list's energies can be several meV off.", "Spins are opposed in half of the Ni–Ni pairs at 4.95 Å and in none at 5.14 Å. The spins form alternating (012) layers, 3.7 Å apart.", "This is the lowest state found from 11 collinear starts. The list's distances and energies, per Ni, are from rougher runs with fewer k-points, on the structure relaxed from parallel spins. With the full k-points, and relaxed only where that promised a gain, this state lies 4.2 meV per Ni below parallel spins. Relaxing this order promised next to no gain, so its structure is the one to which the parallel start relaxed. The list leaves out further states, from −0.6 up."]}}